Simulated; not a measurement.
{"formula": "KAlSiO4", "space_group": "P31c", "property": "spin–orbit splittings at the band edges", "method": {"name": "r²SCAN with spin–orbit coupling", "program": "dft", "known_error": "In our tests on 11 semiconductors with no atom heavier than tellurium, r²SCAN's split-off energies were typically 5% under the measured ones (in Carrier and Wei, arXiv:cond-mat/0403409), while its gaps are usually too narrow, and its spin splittings have had only one test against measurement (Sakano et al., arXiv:1205.3005)."}, "notes": ["The bands, and so the gap, were made self-consistent with spin–orbit coupling, with no atom moved.", "The remaining notes are on the crystal's structure and ground state.", "The gap in r²SCAN is typically 20 to 30% too narrow, by our tests."], "values": {"r²SCAN_gap_without_the_coupling_eV": 5.22, "r²SCAN_gap_with_the_coupling_eV": 5.22, "valence_top_at": "Γ", "conduction_bottom_at": "Γ", "valence_spin_splitting_meV": 0, "valence_spin_splitting_coefficient_α_eV_Å": "under 0.05", "conduction_spin_splitting_meV": 0, "conduction_spin_splitting_coefficient_α_eV_Å": "under 0.05"}, "structure": {"cell": {"a": 5.147, "c": 8.774}, "sites": [["K", "2a", 0, 0, 0], ["Al", "2b", "1/3", "2/3", 0.1929], ["Si", "2b", "1/3", "2/3", 0.8107], ["O", "2b", "1/3", "2/3", 0.9951], ["O", "6c", 0.0149, 0.3909, 0.7526]], "relaxed_in": "r²SCAN", "starting_structure": "a measured one from the Crystallography Open Database"}, "ground_state": {"method": "r²SCAN", "program": "dft", "energy_above_hull_meV_per_atom": 0, "magnetic_order": "none"}, "notes_on_the_results": {"notes": ["Without the coupling, neither edge is a threefold level that lies clear of the other bands, so no split-off energy is given.", "Spins at the valence edge: the band's two branches lie within 1 meV of each other. Near Γ they have no splitting that is linear in k, or one with a coefficient under 0.05 eV Å.", "Spins at the conduction edge: the band's two branches lie within 1 meV of each other. Near Γ they have no splitting that is linear in k, or one with a coefficient under 0.05 eV Å."]}, "run_times": {"this_property": ["r²SCAN+SOC single point with band energies (14 atoms, 48 k-points, with a search for the band edges over many further k-points): 25 s on 16 vCPUs (AMD EPYC)."]}}